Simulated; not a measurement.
{"film": "Mo", "face": "Mo(321)", "precursor": "Mo(CO)6", "co_reactants": ["O3", "H2"], "about": "A calculated cycle of thermal atomic layer deposition (ALD), in growth on one face of the film itself, so it says nothing of nucleation on another material. Its values are calculated, and use a measurement only where they say so. The precursor and the process may never have been tried, and volatility wasn't calculated. * marks an adsorbed species, (g) a gas and (s) a solid. Formulas show which atoms are joined, and no multiple bonds.", "caveat": "In rev-vdW-DF2's tests of this slab with Cl, CO and an adatom, a finer k-mesh than the energies' moved an energy of adsorption by up to 0.02 eV (0.9%), a wider cell (where the site was the same) by 0.010 eV (0.5%), and more held layers by 0.007 eV (0.4%), where the percentages are of those energies' mean size.", "series": ["Thermal ALD on Mo(321) with O3 and then H2, in which the metal's precursor changes", "Thermal ALD on Mo(321) from Mo(CO)6, in which the co-reactant changes", "Thermal ALD from Mo(CO)6 and O3 and then H2, in which the film or its face changes"], "conditions": "Mo(CO)6 at 10 Pa for 2 s, then O3 at 100 Pa for 10 s, then H2 at 100 Pa for 10 s, each followed by 5 s in vacuum.", "method": {"slab": "The slab was cut from the crystal at rev-vdW-DF2's lattice (a = 3.149 Å), and is 8.2 Å thick, with its lowest 45% of atoms held. It has narrow (110) terraces, between close-packed steps.", "dft": "Plane-wave PAW DFT in our DFT code. Each adsorbed fragment and each step was calculated alone on a slab about 11 to 14 Å wide. Learned potentials proposed poses and paths, and rev-vdW-DF2 gave the structures and the adsorbates' harmonic vibrations. r²SCAN+rVV10, optB88-vdW and RPBE are single points on those. optB88-vdW is close kin to rev-vdW-DF2, so their agreement shows little. RPBE has no dispersion, and can leave a molecule unbound on those structures, which acts as a false barrier to its landing, so its kinetics means little for bulky precursors.", "network": "The steps were listed by rule: the loss of each ligand, the scissions of small fragments, chosen transfers of H and of ligands, and the ways to volatile products. A step outside that list may be faster. A metal complex or silane that any of our cycles doses is taken only in the pose in which it lands, even where a step makes it on the face. Some have a form that is lower by 0.2 to about 2 eV, so such a step can be far too slow. No step here joins C* to C2*, which can matter. ", "rates": "Harmonic transition-state theory, on the adsorbates' own modes less a saddle's lowest, with those under 50 cm⁻¹ raised to that, and ideal gases with their full entropy. There's no tunnelling, and equivalent paths count once. Diffusion and a molecule's landing in its adsorbed state are assumed to have no barrier. An atom joins or leaves a solid, with no barrier, as a bare adatom. On a flat face a lone one usually lies well above the solid, so the last ligand may leave more easily at a real step or island. A metal atom can also do so with one of the face's O, as at a kink, and in a further run with one halogen. Either can give etching, which may or may not be real. Where DFT's layers of a compound film's own elements, or of Al or Zn, gather into islands, atoms also pass straight between those and the solids, which can speed etching as well as growth, though a step's values are a lone adatom's. Other atoms first have to leave theirs.", "simulation": "Our own mean-field rate equations, with 15 sites a nm² and nothing fitted to measurements, ran from the clean face for up to 100 cycles. Residues can go on building up for thousands, so even a growth that isn't marked as still changing may later fall, or stop. By-products never return, one with a metal, Si or B but no C or H leaves no faster than its vapour pressure in that functional allows (where it isn't also a reactant, and the calculated solids and 100 Pa of O2 can make it up; RPBE's is often many powers of ten above the others', and can give false etching), and the face keeps its structure. In a cycle, residues stay on top and block the face, and a solid that their chemical potentials favour is only noted. The precursor was also run by itself, on the steps that all its cycles on this face share, and once more with its metal's carbides, nitrides, oxides and phosphides free to grow and one atomic layer of the film within reach. Any carbon of its own can also become graphite, with no barrier, in a third such run, and in no other. In those three its own O, and its N except on a nitride, are crowded as its other fragments are. No other solid has a surface of its own, so the model can miss the growth of an oxide that ends a real window. The cycles ended sooner only where they repeated exactly, or were very slow to integrate. Any others are marked as still changing if their deposit varied by over 5% plus 0.005 atoms a nm² in the last 30, unless they swing. A swing's mean can depend on the time steps. Bare foreign adatoms that are under 1e-20 a site name no solid, unless the face also holds islands of them, or bare carbon chains.", "crowding": "A fragment's binding weakens as in DFT's layers of it, or of one with the same two or more atoms other than H, and steeply beyond the densest, which a small cell can make too sharp for a large ligand. Any other, and NH3, is raised by the layer's spreading pressure times its van der Waals footprint, and if it's volatile by at most its binding. Any attraction in DFT's layers is left out, unless single atoms gather into islands. A gas with a calculated vapour pressure counts as volatile above 1e-4 Pa, a sharp switch that can itself start or stop the growth. Only this cycle's own layers lend their curves, so another cycle on this face may crowd the same fragment differently. A molecule that may lie on top of the layer takes almost no room, so one that evaporates slowly can pile up past a layer. A metal complex's saddle is raised as its reactants are, and any other by the mean of its two sides. There are no hydrogen bonds between unlike species, so NH3 and H2O are hindered too much. In 5678 of our rev-vdW-DF2 calculations of a fragment or a saddle in a layer of another, made after this rule was chosen, the mean rise was 0.52 eV, and 0.80 eV by this rule, whose mean error was 0.50 eV (77% of the rises' mean size). 40% of those layers were of O, CO, Cl or F, and 75% on pure metals. A full layer can jam, since a step's products need their whole size in it, which can give a false lack of growth. Growth can be very sensitive to those sizes: making one residue 7% smaller cut one cycle's a hundredfold, and giving fragments that differ only in H their own sizes, in place of one, moved some onsets by over 200 K, in several functionals alike. The model also assumes that H crowds only H, that bare metal atoms crowd only each other, that a co-reactant's own O, N, halogen, Si, B, Al or Zn species crowd only each other (but for O beside a halide or oxide precursor), and that all the rest crowd each other. In DFT's layers those groups do crowd each other. The assumption stands in for a real layer's defects and for reactions on top of it, so the groups' amounts can add up to more than a real face holds. One further run has a single group."}, "checks_against_measurements": ["This model missed our pass mark against published processes (70% of each outcome right, and temperatures within 50 K, better than guessing their median and 75% in order). So did an earlier version, whose cases guided its changes. It ran at its own doses, on flat faces, and is fitted to no case, but wasn't built blind to any. Growth counted, self-limited or not, at any temperature that the paper tried, unless one foreign solid stayed favoured. The figures are rev-vdW-DF2's. Its new cases are too few for a pass. Of 6 processes that grew the metal, it grew it in 3, but all of those are just old cases with one more dose. In 6 that grew an oxide or a nitride, it grew no metal, but nothing else either. For 7 precursors, its temperatures of decomposition were a mean 219 K from the published ones (42% of the absolute temperature; +162 K with its sign), or 120 K (23%; +40 K) if their carbon can become graphite, against 85 K for guessing their median. Many of the published ones are only upper bounds, and one is disputed. On the old cases, which are no test of the changes, it grew the metal in 19 of the 24 that did (RPBE in 4, and rev-vdW-DF2 in 2 if every adsorbate crowds every other), and wrongly in 3 of the 11 that didn't. It was off by 78 K (16%; +58 K) in 18 lowest reported temperatures of growth, against 47 K for guessing, and by 267 K (50%; +255 K) in 8 of decomposition, or 126 K (24%; +37 K) with graphite, against 86 K. Temperatures outside 50 to 650 °C count as those ends, and without graphite 9 of the 15 precursors didn't decompose below 650 °C. Most of the processes that grew the metal burn the ligands of Ru, Rh or Ir, and none confirms the model's growth from a chloride, or of a silicide or an aluminide.", "Against the tabulated enthalpies of 26 whole reactions of 12 precursors (halides, carbonyls and RuO₄), for each molecule of precursor, the mean absolute error was 1.57 eV (47% of the mean size) in rev-vdW-DF2, 1.59 (47%) in r²SCAN+rVV10, 1.94 (57%) in optB88-vdW and 1.76 (52%) in RPBE. Every one was too far uphill in every method, so the methods' spread doesn't show this error. VASP repeated three of them in all but RPBE, and was a further 0.05 to 0.36 eV uphill (2% to 13% of the error). In rev-vdW-DF2, 93 differences between them of over 0.3 eV (5.1 on average) were 15% off, and 95% had the right sign. So rev-vdW-DF2 missed our pass mark (0.5 eV and 15%). For 3 that burn two precursors' ligands, the mean absolute error was 5.53 eV (8.9% of the mean size) in rev-vdW-DF2, 4.46 (7.1%) in r²SCAN+rVV10, 5.67 (9.1%) in optB88-vdW and 4.88 (7.8%) in RPBE. So rev-vdW-DF2 missed our pass mark (the same).", "Against 15 barriers of small molecules on Ru, Rh, Ir and NiAl, derived from measurements (three are those of functionals that match molecular beams, one of them RPBE), the mean absolute error was 0.41 eV (46% of the mean size) in rev-vdW-DF2, 0.50 (55%) in r²SCAN+rVV10, 0.35 (39%) in optB88-vdW and 0.16 (18%) in RPBE. On average rev-vdW-DF2 put the 7 from the gas 0.56 eV (77%) too low, the 5 splittings on the surface 0.29 eV (31%) too low and the 3 recombinations 0.28 eV (22%) too high. In rev-vdW-DF2, 29 differences between them of over 0.2 eV (0.87 on average) were 58% off, and 86% had the right sign. So rev-vdW-DF2 missed our pass mark (0.2 eV and 25%, with differences under 50% off and 85% right in sign). RPBE met it. Trends between faces are barely tested. No measured case had a halogen, a precursor or a large ligand, or was on Mo or a silicide.", "Against 9 binding energies of H, O and small molecules on Ru, Rh and Ir, derived from measurements, the mean absolute error was 0.33 eV (29% of the mean size) in rev-vdW-DF2, 0.49 (43%) in r²SCAN+rVV10, 0.33 (29%) in optB88-vdW and 0.29 (25%) in RPBE. In rev-vdW-DF2, all of them were too strong. RPBE's error is mostly that of NH₃ and two alkanes, which it binds too weakly or not at all. In rev-vdW-DF2, 7 differences between them of over 0.2 eV (0.61 on average) were 25% off, and 100% had the right sign. So rev-vdW-DF2 missed our pass mark (0.2 eV and 25%, with differences under 50% off and 85% right in sign). Trends between faces are barely tested. No measured case had a halogen, a precursor or a large ligand, or was on Mo or a compound."], "this_network": {"fragments": 47, "steps": {"with a saddle": 84, "with no saddle on their lowest proposed path": 2, "dropped, since a fragment of theirs falls apart by itself": 1}, "layers": 10}, "how_steps_are_given": "Each functional's list is the reaction energy and the barrier (electronic, in eV), and log10 of the rate constant per second at 200, 300 and 400 °C. All are for the bare face, and count from reactants that lie apart, so crowding changes them. A rate is the constant times each reactant's coverage, and a landing's is for one site at its dose's pressure. The bonds and the prefactor are rev-vdW-DF2's, and the prefactor goes with the electronic barrier at 300 °C. The lists of fastest steps rank only scissions, chosen transfers and desorption, and not additions or most other reverse steps, which may be faster.", "cycle": {"simulation": "rev-vdW-DF2's at 100 °C", "outcome": "self-limited growth, with solid MoO2 favoured", "its last cycle's balance for each Mo atom, to two figures, without traces but with side reactions, which an endless supply of gas can make huge": "Mo(CO)6(g) + 7.2e+06 O3(g) → Mo(s) + 4 CO2(g) + 2 CO(g) + 1.1e+07 O2(g)", "doubt": "For its gases to leave at 100 °C, the model's crowding has to weaken their binding: O2's by at least 2.5 eV. On a real face they may stay, or react in another way.", "route": "One closed route along that cycle's net flows, for one unit of Mo. Others run beside it, so its net reaction needn't be the balance. On balance this route takes up no H2.", "net": {"reaction": "Mo(CO)6(g) + 2 O3(g) → Mo(s) + 6 CO2(g)", "electronic energy, and free energy at 200, 300 and 400 °C with each gas at 1 bar, in eV": {"rev-vdW-DF2": [-16.71, -18.09, -18.4, -18.71], "r²SCAN+rVV10": [-17.73, -19.11, -19.42, -19.73], "optB88-vdW": [-16.53, -17.91, -18.23, -18.53], "RPBE": [-16.78, -18.15, -18.47, -18.77]}, "agreement": "The functionals agree on the sign at 300 °C, where they differ by up to 1.19 eV, or 6% of its mean size.", "by_other_methods": {"about": "Enthalpy at 298 K, partly from measurement. The gases and the solid's free atoms are in each method, in Gaussians, with rev-vdW-DF2's vibrations. The atoms condense by their elements' measured enthalpies of sublimation (CRC Handbook, 2000), and a compound forms from its elements in rev-vdW-DF2. It has no spin–orbit coupling, whose lowering of a heavy atom would put deposition further downhill. No rate or simulation uses it. Against the tabulated enthalpies of 12 reductions of gaseous halides and oxides by H₂, the mean absolute error was 0.46 eV (20% of the mean size) in ωB97M-V, 0.55 (23%) in ωB97M(2) and 0.35 (15%) in CCSD(T). So ωB97M-V missed our pass mark (0.5 eV and 15%). On the 26 reactions by which the slabs' methods were checked, the mean absolute error was 0.72 eV (21% of the mean size) in ωB97M-V, 0.85 (25%) in ωB97M(2) and 0.32 (9.4%) in CCSD(T). On the 3 that burn ligands, the mean absolute error was 1.68 eV (2.7% of the mean size) in ωB97M-V, 1.68 (2.7%) in ωB97M(2) and 0.32 (2.1%) in CCSD(T) (on the 1 that gave a value). No scored case had Rh or Ir.", "enthalpy_at_25_°C_eV": {"CCSD(T)": -17.82, "ωB97M-V": -18.95, "ωB97M(2)": -18.1}}}, "doses": [{"dose": "Mo(CO)6", "sum": "Mo(CO)6(g) + 2 O* → Mo(CO)4* + 2 CO2(g)", "steps": [{"step": "Mo(CO)6(g) → Mo(CO)6*", "rev-vdW-DF2": [-5.35, 0.0, 3.7, 3.7, 3.6], "r²SCAN+rVV10": [-5.97, 0.0, 3.7, 3.7, 3.6], "optB88-vdW": [-4.94, 0.0, 3.7, 3.7, 3.6], "RPBE": [-2.4, 0.0, 3.7, 3.7, 3.6]}, {"step": "Mo(CO)6* → Mo(CO)5* + CO*", "rev-vdW-DF2": [-1.11, 0.02, 12.4, 12.5, 12.5], "r²SCAN+rVV10": [-1.24, 0.0, 12.7, 12.7, 12.7], "optB88-vdW": [-0.99, 0.02, 12.4, 12.4, 12.5], "RPBE": [-0.91, 0.01, 12.5, 12.5, 12.5], "bonds_at_the_saddle": "Mo–C 2.39 Å", "log10_prefactor": 12.6}, {"step": "Mo(CO)5* → Mo(CO)4* + CO*", "rev-vdW-DF2": [-1.05, 0.18, 10.7, 11.1, 11.4], "r²SCAN+rVV10": [-1.3, 0.07, 11.9, 12.1, 12.2], "optB88-vdW": [-1.03, 0.1, 11.6, 11.9, 12.0], "RPBE": [-1.04, 0.0, 13.0, 13.1, 13.1], "bonds_at_the_saddle": "Mo–C 2.71 Å", "log10_prefactor": 12.7}, {"step": "CO* + O* → CO2*", "times": "2", "rev-vdW-DF2": [1.21, 1.62, -5.1, -2.0, 0.1], "r²SCAN+rVV10": [1.28, 1.73, -6.2, -3.0, -0.7], "optB88-vdW": [1.2, 1.6, -4.9, -1.9, 0.2], "RPBE": [1.24, 1.69, -5.8, -2.6, -0.4], "bonds_at_the_saddle": "C–O 1.65 Å", "log10_prefactor": 12.2}, {"step": "CO2* → CO2(g)", "times": "2", "rev-vdW-DF2": [2.07, 2.07, -5.6, -1.8, 0.9], "r²SCAN+rVV10": [2.34, 2.34, -8.4, -4.1, -1.1], "optB88-vdW": [2.05, 2.05, -5.3, -1.5, 1.1], "RPBE": [1.08, 1.08, 5.0, 7.0, 8.3], "log10_prefactor": 16.5}]}, {"dose": "O3", "sum": "Mo(CO)4* + 2 O3(g) → Mo(s) + 4 CO2(g) + 2 O*", "steps": [{"step": "Mo(CO)4* → Mo(CO)3* + CO*", "rev-vdW-DF2": [-0.54, 0.51, 6.9, 7.8, 8.5], "r²SCAN+rVV10": [0.49, 7.1, 8.0, 8.6], "optB88-vdW": [-0.45, 0.56, 6.4, 7.4, 8.1], "RPBE": [-0.28, 0.71, 4.8, 6.1, 7.0], "bonds_at_the_saddle": "Mo–C 2.82 Å", "log10_prefactor": 12.3}, {"step": "Mo(CO)3* → Mo(CO)2* + CO*", "rev-vdW-DF2": [-0.2, 0.42, 8.6, 9.4, 9.9], "r²SCAN+rVV10": [-0.15, 0.44, 8.3, 9.2, 9.8], "optB88-vdW": [-0.19, 0.4, 8.8, 9.5, 10.1], "RPBE": [-0.29, 0.35, 9.3, 10.0, 10.4], "bonds_at_the_saddle": "Mo–C 3.01 Å", "log10_prefactor": 13.0}, {"step": "Mo(CO)2* → Mo(CO)* + CO*", "rev-vdW-DF2": [0.27, 5.7, 6.9, 7.8], "r²SCAN+rVV10": [0.29, 0.67, 5.5, 6.8, 7.6], "optB88-vdW": [0.29, 0.62, 6.0, 7.2, 8.0], "RPBE": [0.34, 0.6, 6.2, 7.3, 8.1], "bonds_at_the_saddle": "Mo–C 2.92 Å", "log10_prefactor": 12.6}, {"step": "O3(g) → 3 O*", "times": "2", "note": "No minimum was found for O3*, whose pieces stand for it.", "rev-vdW-DF2": [-14.05, 0.0, 5.1, 5.0, 5.0], "r²SCAN+rVV10": [-15.09, 0.0, 5.1, 5.0, 5.0], "optB88-vdW": [-14.18, 0.0, 5.1, 5.0, 5.0], "RPBE": [-12.84, 0.0, 5.1, 5.0, 5.0]}, {"step": "Mo(CO)* → Mo* + CO*", "rev-vdW-DF2": [0.22, 0.49, 8.0, 9.0, 9.7], "r²SCAN+rVV10": [0.35, 0.66, 6.2, 7.5, 8.4], "optB88-vdW": [0.16, 0.35, 9.5, 10.2, 10.7], "RPBE": [0.07, 0.07, 12.4, 12.6, 12.8], "bonds_at_the_saddle": "Mo–C 2.79 Å", "log10_prefactor": 13.3}, {"step": "CO* + O* → CO2*", "times": "4", "values": "as above"}, {"step": "CO2* → CO2(g)", "times": "4", "values": "as above"}, {"step": "Mo* → Mo(s)", "reaction_energy_eV": {"rev-vdW-DF2": -0.52, "r²SCAN+rVV10": -0.58, "optB88-vdW": -0.5, "RPBE": -0.5}}]}]}, "competing_reactions": {"fastest_steps_of_each_reactant_and_ligand": {"Mo(CO)6*": [{"step": "Mo(CO)6* → Mo(CO)5* + CO*", "values": "as above"}, {"step": "Mo(CO)6* + O* → Mo(CO)5* + CO2*", "rev-vdW-DF2": [0.1, -11.7, -7.5, -4.5], "r²SCAN+rVV10": [0.04, -11.7, -7.5, -4.5], "optB88-vdW": [0.21, 2.17, -10.9, -6.8, -3.9], "RPBE": [0.33, 2.27, -11.9, -7.6, -4.6], "bonds_at_the_saddle": "Mo–C 3.39 Å, C–O 1.69 Å", "log10_prefactor": 12.3}, {"step": "Mo(CO)6* → Mo(CO)6(g)", "rev-vdW-DF2": [5.35, 5.35, -37.9, -27.8, -20.7], "r²SCAN+rVV10": [5.97, 5.97, -44.5, -33.2, -25.3], "optB88-vdW": [4.94, 4.94, -33.5, -24.2, -17.7], "RPBE": [2.4, 2.4, -6.5, -1.9, 1.3], "log10_prefactor": 19.3}], "H2*": [{"step": "H2* → 2 H*", "rev-vdW-DF2": [-1.09, 0.04, 13.0, 13.1, 13.1], "r²SCAN+rVV10": [-1.22, 0.01, 13.0, 13.1, 13.1], "optB88-vdW": [-1.1, 0.05, 13.0, 13.1, 13.1], "RPBE": [-1.1, 0.03, 13.0, 13.1, 13.1], "bonds_at_the_saddle": "H–H 1.11 Å", "log10_prefactor": 13.4}, {"step": "H2* → H2(g)", "rev-vdW-DF2": [0.44, 0.44, 10.3, 11.0, 11.5], "r²SCAN+rVV10": [0.57, 0.57, 8.9, 9.9, 10.5], "optB88-vdW": [0.41, 0.41, 10.6, 11.3, 11.8], "RPBE": [0.27, 0.27, 12.1, 12.5, 12.8], "log10_prefactor": 14.9}], "CO*": [{"step": "CO* → C* + O*", "rev-vdW-DF2": [-1.35, 0.55, 7.0, 7.9, 8.6], "r²SCAN+rVV10": [-1.5, 0.56, 6.8, 7.8, 8.5], "optB88-vdW": [-1.36, 0.54, 7.1, 8.0, 8.7], "RPBE": [-1.21, 0.62, 6.2, 7.3, 8.1], "bonds_at_the_saddle": "C–O 1.81 Å", "log10_prefactor": 12.8}, {"step": "CO* → CO(g)", "rev-vdW-DF2": [2.23, 2.23, -7.3, -3.2, -0.4], "r²SCAN+rVV10": [2.42, 2.42, -9.3, -4.9, -1.8], "optB88-vdW": [2.12, 2.12, -6.1, -2.3, 0.4], "RPBE": [1.59, 1.59, -0.5, 2.4, 4.4], "log10_prefactor": 16.4}]}, "the_precursor_alone": {"about": "One dose and purge of the precursor on the clean face at 400 °C, in rev-vdW-DF2's simulation.", "gases_given_off_less_taken_up_per_nm2": {"CO(g)": 16000, "Mo(CO)6(g)": -2700, "CO2(g)": 0.024}, "left_on_each_nm2": {"O*": 5.4, "C*": 4.0, "C2*": 0.72}, "one_of_its_routes": "Mo(CO)6(g) → Mo(s) + 6 CO(g)", "steps": [{"step": "Mo(CO)6(g) → Mo(CO)6*", "values": "as above"}, {"step": "Mo(CO)6* → Mo(CO)5* + CO*", "values": "as above"}, {"step": "Mo(CO)5* → Mo(CO)4* + CO*", "values": "as above"}, {"step": "Mo(CO)4* → Mo(CO)3* + CO*", "values": "as above"}, {"step": "Mo(CO)3* → Mo(CO)2* + CO*", "values": "as above"}, {"step": "Mo(CO)2* → Mo(CO)* + CO*", "values": "as above"}, {"step": "Mo(CO)* → Mo* + CO*", "values": "as above"}, {"step": "CO* → CO(g)", "times": "6", "values": "as above"}, {"step": "Mo* → Mo(s)", "values": "as above"}]}, "by_thermodynamics": {"about": "Each reactant's most favourable overall reaction by itself or with the film, whatever its rate, among the calculated solids and this network's gases, by rev-vdW-DF2's free energy at 300 °C.", "Mo(CO)6": {"reaction": "14 Mo(s) + Mo(CO)6(g) → 6 Mo2C(s) + 3 MoO2(s)", "electronic energy, and free energy at 200, 300 and 400 °C with each gas at 1 bar, in eV": {"rev-vdW-DF2": [-12.88, -11.18, -10.78, -10.4], "r²SCAN+rVV10": [-13.41, -11.72, -11.31, -10.93], "optB88-vdW": [-13.02, -11.33, -10.93, -10.54], "RPBE": [-7.84, -6.15, -5.75, -5.36]}, "agreement": "The functionals agree on the sign at 300 °C, where they differ by up to 5.56 eV, or 57% of its mean size."}, "O3": {"reaction": "3/2 Mo(s) + O3(g) → 3/2 MoO2(s)", "electronic energy, and free energy at 200, 300 and 400 °C with each gas at 1 bar, in eV": {"rev-vdW-DF2": [-10.72, -9.65, -9.43, -9.23], "r²SCAN+rVV10": [-11.53, -10.45, -10.24, -10.03], "optB88-vdW": [-11.21, -10.13, -9.92, -9.71], "RPBE": [-9.26, -8.18, -7.97, -7.76]}, "agreement": "The functionals agree on the sign at 300 °C, where they differ by up to 2.27 eV, or 24% of its mean size."}, "H2": "none"}, "decomposition_in_the_gas": {"method": "Single points in Gaussian bases in our DFT code, on PBE0-D3(BJ) structures, for the single steps that a search with the learned potential OrbMol-v2 found likeliest. Saddles have transition-state theory's rates, and bonds that break without one a ceiling, from rejoining at every collision. The rates are for 10 Pa of the vapour in 100 Pa of N2, and are forward ones alone, so less is lost where the products rejoin. Surfaces, chains and routes of several steps aren't counted, and can be far faster. Against 5 measured rates of silanes' and aluminium alkyls' eliminations at high pressure, the rates were off by a mean factor of 18.1 in ωB97M-V, 19.8 in PBE0-D3(BJ) and 86.0 in r²SCAN-D4. As free-energy barriers, in ωB97M-V, 8 differences between them of over 0.2 eV (0.68 on average) were 29% off, and 100% had the right sign. So ωB97M-V missed our pass mark (tenfold, with differences under 50% off and 85% right in sign). No transition metal's rate was checked, nor the slowing at low pressure. These rates aren't in the simulation.", "Mo(CO)6": {"fastest_at_400_°C": "Mo(CO)6 → Mo(CO)5 + CO", "log10 of a ceiling on the calculated channels' forward rate per second at 200, 300 and 400 °C": {"ωB97M-V": [1.6, 4.4, 5.6], "PBE0-D3(BJ)": [0.0, 3.2, 5.1], "r²SCAN-D4": [0.0, 3.2, 5.1], "ωB97M(2)": [0.3, 3.5, 5.2], "CCSD(T)": [1.2, 4.1, 5.5]}}, "O3": {"fastest_at_400_°C": "O3 → O2 + O", "log10 of a ceiling on the calculated channels' forward rate per second at 200, 300 and 400 °C": {"ωB97M-V": [0.5, 1.8, 2.7], "PBE0-D3(BJ)": [0.5, 1.8, 2.7], "r²SCAN-D4": [-1.4, 0.2, 1.4], "ωB97M(2)": [0.3, 1.6, 2.5], "CCSD(T)": [-1.6, 0.1, 1.3]}}, "H2": {"fastest_at_400_°C": "H2 → 2 H", "log10 of a ceiling on the calculated channels' forward rate per second at 200, 300 and 400 °C": {"ωB97M-V": [-39.8, -31.6, -25.8], "PBE0-D3(BJ)": [-38.0, -30.1, -24.5], "r²SCAN-D4": [-39.4, -31.3, -25.6], "ωB97M(2)": [-39.8, -31.6, -25.8], "CCSD(T)": [-40.2, -31.9, -26.1]}}}}, "simulated_growth": {"about": "Simulated every 25 °C. Growth is the metal's atoms a nm² in the last cycle, and counts from 0.15. It's unlimited, as in chemical vapour deposition, if it's over 30 or if a dose of the precursor by itself still deposits over a quarter as much after 200 to 1,900 s of it, on the shared steps, which lack any traps or routes that this cycle's add. That deposit may then still be changing, by tenfold or more. What one reactant deposits otherwise is named at about that share, and etching is a net loss of the metal. Such rates assume an endless supply of gas. Self-limited growth needn't be saturated, since the cycle may clear the residues that stop a reactant by itself. A window is where growth is self-limited, the metal's share of the deposit is within 9 at.% of the film's, the precursor doesn't go on depositing with its residues, and no foreign solid is named. One is named only if it's favoured at the end of every dose (in unlimited growth, of the precursor's), among the elements and the incomplete set of compounds, nearly all binary, that were calculated. The face also has to hold over one atom a nm² of each of its foreign elements, even if only in whole ligands, so a solid may be favoured within a window too. Of several, the one that gains most for each of its atoms is named, though another may be more stable. Wherever growth passed those tests as self-limited, up to five cycles were also run with the precursor's dose 100 times as long, and likewise with that of any co-reactant with Al or Zn. The precursor's part of a deposit is its metal, and that co-reactant's is all the rest. Unless that part was then under 4.5 atoms a nm², or under 7.5 times the usual growth, whole runs followed with the dose 10 and 100 times as long, and one that swings gives its mean. A rise from one length to the next is steep if each usual dose's length adds over 0.15 atoms a nm², and over a quarter of the usual growth. Growth doesn't count as self-limited where that part passes 45 atoms a nm² (80 for the precursor on a metal, with a co-reactant of Si or B, or with one of Al or Zn where the precursor alone deposits under 0.15) with or after a steep rise, even if it then levels off. Where the hundredfold dose gave under 45, but over 13.5 and over 22.5 times the usual growth, a dose 1,000 times as long was run too, which counts only if its own rise is steep. All those runs start from the clean face, which a longer dose can poison sooner, so a rise can be missed. The amounts are given up to 400 °C, and not for the further runs. All four functionals put every checked deposition from a halide, a carbonyl or RuO4 too far uphill, by about half of its enthalpy's mean size, so a lack of growth, or etching, may be false even where they agree.", "doubt": "In the model all sites are alike, and each fragment and top has the best place that was found, so on this face every site can act as the step's edge, and the terraces have no paths of their own. The precursor's carbon has no sink in the model's main runs, so any that stays shuts the face, and limits the growth by assumption. A lack of deposition by the precursor alone, or a window's upper end, is therefore no sign that it's stable. In the other limit, if its carbon can also become graphite with no barrier, which may be too easy, the precursor alone first goes on depositing at 100 °C in rev-vdW-DF2. Only bare C atoms and chains become graphite, so any other fragments can jam the face, and delay that by over 100 K. MoO3 leaves as fast as its vapour pressure in the model allows at 300 to 375 °C in RPBE. That rate is an upper bound, and the pressure can be several powers of ten off, so any etching, onset or end of growth there is unsure. Near or below the simulated amounts of C* and O*, DFT's layers rebuild the face or react, so their saturation is unsure, and a real face may go on reacting.", "rev-vdW-DF2": {"outcomes": {"50 to 100 °C": "self-limited growth, with solid MoO2 favoured", "125 to 150 °C": "growth, with solid MoO2 favoured; the deposit rises steeply with a longer dose of Mo(CO)6, to several layers", "175 to 200 °C": "unlimited growth, with solid MoO2 favoured", "225 °C": "unlimited growth, with solid MoC favoured", "250 to 650 °C": "unlimited growth, with solid C favoured"}, "°C": [100, 150, 200, 250, 300, 350, 400], "Mo in a cycle": [2.7, 16, 420, 6300, 52000, 18000, 16000], "Mo from the precursor alone, with no sink for its carbon": [0.24, 1.0, 1.3, 24, 130, 520, 1500], "the same if its residues can form solids": [0.24, 2.9, 0.42, 0.23, 0.17, 0.13, 0.099], "Mo from the precursor alone, if its residues can form solids, and its carbon graphite, with no barrier": [0.24, 2.9, 0.42, 0.23, 0.17, 0.13, 0.099], "atoms a nm² in a cycle with longer doses of Mo(CO)6": {"100 °C": {"times as long": [1, 10, 100], "Mo": [2.7, 4.4, 21]}, "125 °C": {"times as long": [1, 10, 100], "Mo": [4.4, 21, 180]}, "150 °C": {"times as long": [1, 10, 100], "Mo": [16, 140, 1400]}}, "C left in broken ligands by its first dose": [1.9, 5.9, 6.0, 6.3, 6.0, 5.8, 5.4]}, "r²SCAN+rVV10": {"outcomes": {"50 to 125 °C": "self-limited growth, with solid MoO2 favoured", "150 °C": "self-limited growth, with solid MoO2 favoured; the precursor by itself deposits more if its residues can form Mo2C", "175 to 200 °C": "growth, with solid MoO2 favoured; the deposit rises steeply with a longer dose of Mo(CO)6, to several layers; the precursor by itself deposits more if its residues can form Mo2C", "225 °C": "unlimited growth, with solid MoO2 favoured; the precursor by itself deposits more if its residues can form Mo2C", "250 °C": "unlimited growth, with solid MoO2 favoured", "275 to 650 °C": "unlimited growth, with solid C favoured"}, "°C": [100, 150, 200, 250, 300, 350, 400], "Mo in a cycle": [2.5, 3.0, 23, 420, 5000, 37000, 36000], "Mo from the precursor alone, with no sink for its carbon": [0.009, 0.44, 0.4, 2.2, 38, 220, 730], "the same if its residues can form solids": [0.0077, 1.3, 14, 12, 3.7, 1.3, 0.57], "Mo from the precursor alone, if its residues can form solids, and its carbon graphite, with no barrier": [0.0077, 1.3, 14, 12, 3.7, 1.3, 0.57], "atoms a nm² in a cycle with longer doses of Mo(CO)6": {"150 °C": {"times as long": [1, 10, 100], "Mo": [3.0, 7.4, 52]}, "175 °C": {"times as long": [1, 10, 100], "Mo": [6.0, 38, 350]}, "200 °C": {"times as long": [1, 10, 100], "Mo": [23, 210, 2100]}}, "C left in broken ligands by its first dose": [1.4, 2.5, 5.7, 5.8, 6.4, 6.3, 6.1]}, "optB88-vdW": {"outcomes": {"50 to 75 °C": "self-limited growth, with solid MoO2 favoured", "100 °C": "self-limited growth, with solid MoO2 favoured; the precursor by itself deposits more if its residues can form MoO2", "125 °C": "growth, with solid MoO2 favoured; the deposit rises steeply with a longer dose of Mo(CO)6, to several layers; the precursor by itself deposits more if its residues can form Mo2C", "150 to 175 °C": "unlimited growth, with solid MoO2 favoured; the precursor by itself deposits more if its residues can form Mo2C", "200 °C": "unlimited growth, with solid MoC favoured; the precursor by itself deposits more if its residues can form Mo2C", "225 to 650 °C": "unlimited growth, with solid C favoured"}, "°C": [100, 150, 200, 250, 300, 350, 400], "Mo in a cycle": [3.1, 42, 1100, 16000, 50000, 3300, 7500], "Mo from the precursor alone, with no sink for its carbon": [0.2, 0.27, 0.37, 10, 74, 300, 1300], "the same if its residues can form solids": [1.7, 35, 630, 320, 73, 20, 7.2], "Mo from the precursor alone, if its residues can form solids, and its carbon graphite, with no barrier": [1.7, 35, 630, 320, 73, 20, 7.2], "atoms a nm² in a cycle with longer doses of Mo(CO)6": {"100 °C": {"times as long": [1, 10, 100], "Mo": [3.1, 8.3, 60]}, "125 °C": {"times as long": [1, 10, 100], "Mo": [8.0, 57, 550]}}, "C left in broken ligands by its first dose": [2.2, 5.7, 6.4, 6.1, 5.9, 5.9, 5.3]}, "RPBE": {"outcomes": {"50 °C": "growth, with solid Mo4O11 favoured; the deposit rises steeply with a longer dose of Mo(CO)6, to several layers; the precursor by itself deposits more if its residues can form Mo2C", "75 to 100 °C": "unlimited growth; the precursor by itself deposits more if its residues can form Mo2C", "125 °C": "unlimited growth", "150 to 200 °C": "unlimited growth, with solid Mo4O11 favoured", "225 to 650 °C": "unlimited growth, with solid Mo2C favoured"}, "°C": [100, 150, 200, 250, 300, 350, 400], "Mo in a cycle": [350, 12000, 150000, 60000, 14000, 6200, 25000], "Mo from the precursor alone, with no sink for its carbon": [12, 1.1, 1.1, 13, 98, 250, 370], "the same if its residues can form solids": [140, 7.6, 4.2, 2.7, 2.0, 1.6, 1.7], "Mo from the precursor alone, if its residues can form solids, and its carbon graphite, with no barrier": [140, 7.6, 4.2, 2.7, 2.0, 1.6, 1.7], "atoms a nm² in a cycle with longer doses of Mo(CO)6": {"50 °C": {"times as long": [1, 10, 100], "Mo": [5.7, 33, 310]}}, "C left in broken ligands by its first dose": [3.9, 3.8, 5.0, 4.9, 4.8, 4.5, 3.7]}, "rev-vdW-DF2, if every adsorbate crowds every other": {"50 to 75 °C": "no growth of Mo, with solid MoO2 favoured", "100 °C": "no growth of Mo, with solid C favoured", "125 to 150 °C": "no growth of Mo, with solid C favoured; the precursor by itself deposits more if its residues can form Mo2C", "175 to 250 °C": "no growth of Mo, with solid C favoured", "275 to 650 °C": "no growth of Mo, with solid MoO2 favoured"}}, "one_simulated_cycle": {"about": "Cycle 4 of rev-vdW-DF2's simulation at 100 °C, on each nm². Only the largest amounts are given.", "doses": [{"dose": "Mo(CO)6", "gases_given_off_less_taken_up": {"CO2(g)": 9.2, "CO(g)": 5.6, "Mo(CO)6(g)": -2.7, "H2(g)": 0.17}, "left_after_its_purge": {"O*": 11, "H*": 10, "CO2*": 1.9, "MoO3*": 1.4, "Mo(CO)4*": 1.1, "Mo(CO)2*": 0.68}}, {"dose": "O3", "gases_given_off_less_taken_up": {"O2(g)": 30000000, "O3(g)": -20000000, "CO2(g)": 1.6, "H2(g)": 0.21}, "left_after_its_purge": {"O*": 15, "H*": 9.7, "CO2*": 6.7, "MoO3*": 1.4}}, {"dose": "H2", "gases_given_off_less_taken_up": {"H2(g)": -0.37}, "left_after_its_purge": {"O*": 15, "H*": 10, "CO2*": 6.7, "MoO3*": 1.4}}]}, "simulated_window_up_to_400_°C": {"rev-vdW-DF2": "none", "r²SCAN+rVV10": "none", "optB88-vdW": "none", "RPBE": "none", "agreement": "No functional has one.", "rev-vdW-DF2, if every adsorbate crowds every other": "none", "self-limited growth, without the window's other conditions": {"rev-vdW-DF2": "50 to 100 °C", "r²SCAN+rVV10": "50 to 150 °C", "optB88-vdW": "50 to 100 °C", "RPBE": "none"}}}